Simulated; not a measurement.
{"formula": "AlN", "space_group": "P6_3mc", "property": "the elastic constants, and the bulk, shear and Young's moduli", "method": {"name": "small strains, starting from the crystal as relaxed in BEEF-vdW", "program": "VASP 6.6.1", "run_in": "BEEF-vdW", "as_run": ["VASP strained the relaxed crystal, in BEEF-vdW."], "in_general": "The cell is strained slightly along each independent direction, its atoms are relaxed, and the elastic constants are read from the stresses, in the ground state's own method and magnetic order. The moduli are Hill's means for a dense polycrystal at 0 K. They say how a perfect crystal gives at first, and nothing of when it yields or breaks. Our DFT code, VASP or ABINIT gives the forces and stresses, and our own scripts fit the constants to them. Outside our DFT code they also relax the atoms, and they correct VASP's stress for its cutoff."}, "notes": ["VASP strained the relaxed crystal, in BEEF-vdW."], "structure": {"cell": {"a": 3.13, "c": 5.02}, "sites": [["Al", "2b", "1/3", "2/3", 0], ["N", "2b", "1/3", "2/3", 0.3815]], "relaxed_in": "BEEF-vdW", "starting_structure": "a measured one from the Crystallography Open Database"}, "values": {"bulk_modulus_in_GPa": 193, "shear_modulus_in_GPa": 125, "Young's_modulus_in_GPa": 308}, "notes_on_the_results": {"notes": ["Elastic constants in GPa (atoms relaxed under strains of about 1%, x along a and y in the plane of a and b): C₁₁ = 379, C₁₂ = 125, C₁₃ = 93.4, C₃₃ = 360, C₄₄ = 115.", "A polycrystal, by Hill's mean: bulk modulus 193 GPa, shear modulus 125 GPa, Young's modulus 308 GPa, Poisson's ratio 0.23."]}, "run_times": {"this_calculation": ["The learned potential PET-OMat, finite-difference Hessian to precondition DFT's relaxation, 4 runs (4 atoms): 11 to 12 s each on 4 vCPUs (AMD EPYC), summing to 46 s.", "VASP, BEEF-vdW relaxation in a fixed cell for the elastic constants, 4 runs (4 atoms, 486 k-points): from 19 s (2 steps) to 36 s (3 steps) on 16 vCPUs, summing to 2.0 min.", "Together these used 36 vCPU-minutes."]}}